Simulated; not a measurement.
{"material": "amorphous SiO₂/largely crystalline HfO₂ with an oxide layer of 75% P and 25% Ti", "family": "dipole layers between amorphous silica and largely crystalline hafnia", "design": {"dopant": "P", "codopant": "Ti", "share": 25}, "added_cations_1e14_per_cm2": {"P": 5.44, "Ti": 1.81}, "method": "Learned potentials made this structure. NEP89 quenched the two films, and PET-MAD relaxed them, and then, with every mass set to 25 u, melted the middle of the stack at 5000 K, held it at 3200 K for 4.5 ps, cooled it to 1400 K in 9 ps and then to 100 K, and relaxed it. r²SCAN at 500 eV (PAW, Γ point, dipole correction) then relaxed it for up to 12 steps, towards 0.12 eV/Å. Atoms tagged 0 stayed where the potentials put them, and those tagged 2 moved as one body. The undoped stacks' and crystalline oxides' values were calculated beforehand in the DFT code, with the same PAW files. A threshold shift is the vacuum step of a blank, which is the same stack with a layer of HfO₂, less this stack's. Each film's order is measured by the strongest Bragg peak of its outermost 12 cations, which is 1 in a perfect crystal. With only that many atoms, even a glass has a sizeable peak by chance. They are mostly atoms that are held during the melt, so either film can be less ordered nearer the layer. A cell counts only if a chain of bonds to oxygen joins the silica to the hafnia. By our own rule, a bond is within 1.25 times the sum of two covalent radii, or 3.1 Å for Ag, Cd, Hg, Tl, Pb, Bi and Po. This test wasn't applied to the blank's cells, or to those of the check against measurements. In trials with P alone, no chain of bonds joined the silica to the hafnia in 3 of 16 cells. The shift of such a cell is that of two separate faces with the oxide between them, and not of a bonded gate stack.", "check_against_measurements": "This method missed its check: for six elements, differences between mean shifts were 0.32 V off, where 0.25 was allowed and predicting no change gives 0.44. That supports a large change's direction, and not its size. The other quantities are unchecked. No measured shift was compared for P. Measured with Ti alone, in other stacks: about +0.25 V for 1 nm of its oxide (Maeng et al., Applied Physics Letters 96, 082905, 2010).", "limits": "There is no silicon channel, gate metal or fixed charge, and the layer was put at the interface by hand. The potentials have no explicit long-range electrostatics. PET-MAD's energies favour large dipoles more than r²SCAN's do, so it probably exaggerates differences between layers. The slab's free faces can set its gap. The melt's height is fixed by an assumed volume for each oxide, which the added thickness mostly repeats.", "zero_of_the_shifts": "The blank only adds HfO₂ to HfO₂, which should shift nothing, yet its vacuum step lies 0.26 ± 0.05 V from that of the stack with no layer, for an unknown cause. So the zero of these shifts is unsure by about that much, and those from the blank were mostly more negative than the measured ones.", "threshold_shift_of_all_cells_V": {"mean": -0.419, "standard_error": 0.09, "cells": 112, "mean_from_the_stack_with_no_layer": -0.178}, "r2SCAN": {"vacuum_step_hafnia_less_silica_eV": -0.682, "slab_gap_eV": 2.809, "highest_filled_state_shares": {"O": 0.95, "Si": 0.0, "Hf": 0.04, "Ti": 0.0, "P": 0.0}, "lowest_empty_state_shares": {"O": 0.2, "Si": 0.0, "Hf": 0.0, "Ti": 0.77, "P": 0.03}, "threshold_shift_V": -0.713, "largest_force_left_eV_per_angstrom": 0.104, "dopants": {"P": {"effective_coordination_number": 3.92, "oxygen_bond_angstrom": 1.536, "share_of_its_oxygens_on_Si": 0.17, "share_of_its_oxygens_on_Hf": 0.48}, "Ti": {"effective_coordination_number": 4.82, "oxygen_bond_angstrom": 1.895, "share_of_its_oxygens_on_Si": 0.0, "share_of_its_oxygens_on_Hf": 0.4}}, "strongest_Bragg_peak_of_the_outermost": {"Hf": 1.0, "Si": 0.65}, "fewest_bonds_to_cut_to_part_the_films": 4, "Si_O_Si_bridges": 45, "oxygens_on_one_Si": 6, "O_O_bonds": 0}, "structure_from_the_learned_potentials": {"cell_angstrom": [10.5, 10.5, 30.0], "elements": "O O Si O Si O O O O O Si Si O O O O O O O Si O O Si O O O O O Si O O O O Si O Si O Si O O Si O O O Si O O O Si O Si Si Si Si Si O O O O O O O O O Si Si Si Si O Si O Si O O O Hf O O O O O O O Hf Hf O O O O O Hf Hf O O O O O O Hf Hf O O Hf O Hf O O Hf Hf O Hf Hf O O Hf O Hf O O Hf O O O O O O Hf O Hf O O Hf O O O Hf O Hf Hf O O Hf Hf O O Ti P O O O P O P O O O P O P O O P O O O O O O O O Ti", "tags": "111011001000011111000100110010101011101010011011010000000011000001111111212212121112222111212211112111111221122112221222212122221122111211222112111111111111111111111111111", "positions_angstrom": [[3.121, 3.2, 11.656], [10.262, 4.597, 9.5], [1.21, 0.659, 9.204], [2.556, 7.418, 8.672], [1.788, 0.223, 14.178], [9.071, 2.41, 13.424], [2.048, 0.667, 7.845], [3.734, 3.728, 5.912], [1.245, 9.632, 9.778], [0.396, 8.59, 7.628], [4.088, 7.032, 8.322], [5.14, 9.681, 6.793], [4.251, 5.845, 7.234], [2.45, 0.912, 12.891], [4.288, 0.552, 11.15], [7.532, 4.135, 12.327], [0.377, 7.184, 9.955], [1.047, 5.175, 11.678], [7.866, 5.01, 7.523], [4.957, 4.532, 6.596], [5.914, 10.472, 7.994], [8.25, 10.456, 9.273], [1.022, 4.642, 8.485], [4.654, 8.32, 7.532], [8.548, 2.098, 10.83], [6.23, 9.27, 10.232], [7.579, 8.41, 7.823], [7.849, 2.363, 8.262], [9.243, 1.196, 14.472], [9.134, 9.117, 5.751], [0.255, 0.714, 14.261], [1.551, 3.405, 7.574], [7.113, 4.437, 9.846], [1.189, 8.236, 8.976], [5.954, 9.891, 12.832], [10.407, 5.788, 10.644], [4.353, 8.29, 11.627], [7.139, 3.821, 8.342], [3.642, 5.719, 11.646], [9.204, 5.132, 5.38], [2.537, 4.667, 11.136], [6.347, 9.361, 5.717], [3.873, 10.435, 6.12], [2.323, 4.786, 9.506], [5.16, 9.674, 11.389], [7.524, 7.031, 5.636], [6.336, 6.344, 11.617], [8.99, 1.483, 16.002], [2.306, 0.413, 6.262], [1.941, 1.513, 10.331], [7.704, 5.474, 5.974], [7.001, 9.549, 8.818], [0.225, 5.644, 5.767], [2.143, 3.384, 6.032], [7.676, 8.526, 6.198], [5.615, 3.677, 7.813], [6.231, 4.824, 5.568], [2.024, 1.841, 5.528], [4.919, 6.692, 9.622], [10.289, 1.385, 8.955], [0.423, 7.21, 5.311], [0.58, 5.734, 7.361], [1.295, 9.807, 5.596], [1.266, 4.502, 5.203], [0.193, 8.676, 6.036], [4.809, 6.756, 11.251], [7.454, 5.276, 11.186], [8.727, 1.485, 9.332], [8.916, 5.999, 11.218], [7.993, 2.62, 12.25], [7.984, 0.156, 14.045], [3.008, 1.559, 11.52], [9.174, 6.855, 22.963], [4.091, 0.977, 18.61], [7.425, 9.607, 24.736], [5.678, 8.318, 24.357], [0.001, 8.273, 20.803], [2.179, 4.335, 22.773], [9.462, 3.564, 17.879], [3.929, 1.925, 24.795], [5.753, 2.616, 20.33], [4.226, 2.874, 16.745], [3.132, 3.52, 19.005], [9.181, 3.076, 24.361], [0.426, 0.491, 23.262], [5.683, 4.326, 22.776], [0.43, 1.925, 24.79], [2.015, 9.866, 19.612], [5.743, 9.377, 19.456], [7.426, 0.381, 21.19], [9.176, 8.319, 24.355], [9.194, 6.696, 20.58], [3.922, 9.609, 24.731], [7.426, 7.167, 24.783], [3.759, 0.748, 21.185], [9.03, 1.416, 19.537], [0.981, 3.026, 20.413], [5.66, 6.841, 19.19], [7.426, 5.736, 23.256], [2.228, 6.723, 17.638], [2.248, 6.646, 19.686], [8.675, 8.016, 16.838], [2.138, 8.407, 20.828], [0.234, 0.659, 21.221], [9.19, 9.979, 20.534], [3.924, 7.169, 24.782], [3.927, 4.364, 24.728], [2.3, 1.296, 19.65], [4.324, 0.817, 16.57], [0.422, 9.61, 24.727], [3.925, 5.738, 23.256], [5.914, 7.856, 20.805], [7.259, 6.102, 21.211], [7.431, 1.923, 24.797], [3.927, 0.491, 23.268], [0.428, 4.366, 24.724], [2.173, 4.753, 20.505], [5.68, 9.577, 22.778], [2.177, 6.857, 22.959], [5.681, 3.073, 24.363], [2.18, 1.605, 22.974], [3.482, 8.229, 17.782], [5.676, 6.851, 22.966], [5.526, 9.838, 16.904], [2.174, 9.581, 22.773], [9.179, 4.33, 22.773], [2.18, 3.077, 24.359], [5.68, 1.602, 22.981], [9.873, 1.612, 17.757], [3.451, 5.201, 17.194], [9.177, 1.605, 22.977], [7.428, 0.488, 23.27], [8.069, 3.862, 20.421], [8.009, 8.331, 20.373], [4.062, 5.154, 21.109], [2.176, 8.321, 24.352], [1.263, 1.476, 17.941], [6.043, 4.499, 20.337], [0.426, 5.74, 23.251], [7.431, 4.363, 24.731], [9.171, 9.58, 22.776], [5.481, 0.728, 20.267], [9.531, 2.759, 20.98], [0.427, 7.17, 24.778], [4.006, 8.09, 21.279], [5.25, 8.274, 17.856], [0.797, 8.151, 14.935], [0.344, 5.567, 21.182], [9.603, 5.531, 16.341], [7.142, 5.603, 15.202], [9.945, 8.688, 17.351], [7.192, 7.848, 14.605], [6.517, 0.557, 13.668], [1.705, 7.195, 15.639], [5.455, 4.319, 18.383], [9.587, 9.897, 18.213], [9.893, 5.02, 17.761], [0.205, 9.21, 16.029], [6.06, 6.775, 14.971], [0.416, 7.776, 18.023], [9.09, 5.876, 18.759], [4.092, 3.955, 17.819], [1.542, 9.067, 13.947], [5.607, 7.133, 16.396], [10.08, 7.486, 14.306], [4.996, 6.566, 13.985], [5.634, 0.982, 14.791], [0.887, 5.091, 18.069], [2.719, 0.392, 15.459], [6.661, 1.731, 12.646], [8.563, 6.81, 15.348]]}, "structure_after_r2SCAN": {"cell_angstrom": [10.5, 10.5, 30.0], "elements": "O O Si O Si O O O O O Si Si O O O O O O O Si O O Si O O O O O Si O O O O Si O Si O Si O O Si O O O Si O O O Si O Si Si Si Si Si O O O O O O O O O Si Si Si Si O Si O Si O O O Hf O O O O O O O Hf Hf O O O O O Hf Hf O O O O O O Hf Hf O O Hf O Hf O O Hf Hf O Hf Hf O O Hf O Hf O O Hf O O O O O O Hf O Hf O O Hf O O O Hf O Hf Hf O O Hf Hf O O Ti P O O O P O P O O O P O P O O P O O O O O O O O Ti", "tags": "111011001000011111000100110010101011101010011011010000000011000001111111212212121112222111212211112111111221122112221222212122221122111211222112111111111111111111111111111", "positions_angstrom": [[3.14, 3.185, 11.635], [10.264, 4.589, 9.496], [1.212, 0.658, 9.206], [2.556, 7.418, 8.672], [1.864, 0.116, 14.115], [9.117, 2.355, 13.425], [2.048, 0.667, 7.845], [3.734, 3.728, 5.912], [1.238, 9.632, 9.775], [0.396, 8.59, 7.628], [4.088, 7.032, 8.322], [5.14, 9.681, 6.793], [4.251, 5.845, 7.234], [2.55, 0.852, 12.864], [4.329, 0.548, 11.084], [7.578, 4.114, 12.326], [0.38, 7.177, 9.949], [1.056, 5.161, 11.67], [7.866, 5.01, 7.523], [4.957, 4.532, 6.596], [5.914, 10.472, 7.994], [8.249, 10.46, 9.258], [1.022, 4.642, 8.485], [4.654, 8.32, 7.532], [8.552, 2.082, 10.833], [6.244, 9.246, 10.223], [7.579, 8.41, 7.823], [7.849, 2.363, 8.262], [9.324, 1.074, 14.395], [9.134, 9.117, 5.751], [0.306, 0.548, 14.088], [1.551, 3.405, 7.574], [7.122, 4.422, 9.847], [1.189, 8.236, 8.976], [5.962, 9.875, 12.805], [10.417, 5.78, 10.642], [4.358, 8.282, 11.609], [7.139, 3.821, 8.342], [3.651, 5.708, 11.638], [9.204, 5.132, 5.38], [2.547, 4.655, 11.132], [6.347, 9.361, 5.717], [3.873, 10.435, 6.12], [2.326, 4.785, 9.501], [5.17, 9.661, 11.369], [7.524, 7.031, 5.636], [6.352, 6.324, 11.594], [9.13, 1.279, 15.945], [2.306, 0.413, 6.262], [1.956, 1.5, 10.33], [7.704, 5.474, 5.974], [7.001, 9.549, 8.818], [0.225, 5.644, 5.767], [2.143, 3.384, 6.032], [7.676, 8.526, 6.198], [5.615, 3.677, 7.813], [6.231, 4.824, 5.568], [2.024, 1.841, 5.528], [4.917, 6.686, 9.62], [10.292, 1.385, 8.957], [0.423, 7.21, 5.311], [0.58, 5.734, 7.361], [1.295, 9.807, 5.596], [1.266, 4.502, 5.203], [0.193, 8.676, 6.036], [4.82, 6.745, 11.257], [7.474, 5.254, 11.188], [8.729, 1.487, 9.334], [8.929, 5.989, 11.216], [8.025, 2.593, 12.268], [8.039, 0.079, 13.951], [3.05, 1.543, 11.495], [9.237, 6.668, 22.924], [4.14, 0.801, 18.589], [7.487, 9.42, 24.698], [5.74, 8.132, 24.318], [0.061, 8.085, 20.774], [2.241, 4.148, 22.734], [9.522, 3.425, 17.762], [3.991, 1.738, 24.757], [5.86, 2.43, 20.264], [4.333, 2.713, 16.728], [3.208, 3.373, 18.961], [9.243, 2.889, 24.322], [0.489, 0.304, 23.224], [5.745, 4.14, 22.738], [0.493, 1.738, 24.751], [2.082, 9.674, 19.59], [5.814, 9.212, 19.422], [7.501, 0.198, 21.153], [9.238, 8.132, 24.317], [9.257, 6.509, 20.53], [3.984, 9.422, 24.692], [7.488, 6.98, 24.745], [3.827, 0.594, 21.154], [9.098, 1.255, 19.496], [1.051, 2.849, 20.376], [5.691, 6.699, 19.135], [7.489, 5.549, 23.218], [2.329, 6.562, 17.571], [2.326, 6.458, 19.62], [8.808, 7.911, 16.729], [2.198, 8.206, 20.791], [0.303, 0.481, 21.177], [9.255, 9.794, 20.486], [3.986, 6.982, 24.744], [3.989, 4.177, 24.69], [2.348, 1.104, 19.64], [4.373, 0.664, 16.56], [0.484, 9.423, 24.689], [3.987, 5.551, 23.218], [5.972, 7.677, 20.757], [7.317, 5.926, 21.168], [7.493, 1.736, 24.759], [3.99, 0.304, 23.23], [0.491, 4.179, 24.686], [2.243, 4.579, 20.461], [5.743, 9.39, 22.74], [2.24, 6.67, 22.92], [5.743, 2.886, 24.325], [2.242, 1.418, 22.936], [3.555, 8.088, 17.709], [5.739, 6.664, 22.928], [5.603, 9.708, 16.88], [2.236, 9.394, 22.734], [9.241, 4.143, 22.735], [2.242, 2.89, 24.32], [5.742, 1.415, 22.943], [9.945, 1.467, 17.724], [3.558, 5.044, 17.142], [9.24, 1.419, 22.938], [7.49, 0.301, 23.231], [8.168, 3.709, 20.365], [8.084, 8.15, 20.291], [4.131, 4.973, 21.067], [2.238, 8.134, 24.314], [1.324, 1.315, 17.931], [6.11, 4.307, 20.32], [0.488, 5.553, 23.212], [7.494, 4.176, 24.693], [9.233, 9.394, 22.738], [5.547, 0.55, 20.242], [9.596, 2.584, 20.954], [0.489, 6.983, 24.74], [4.069, 7.912, 21.253], [5.329, 8.125, 17.812], [0.938, 8.031, 14.866], [0.413, 5.393, 21.134], [9.664, 5.417, 16.253], [7.235, 5.531, 15.02], [10.079, 8.555, 17.27], [7.295, 7.803, 14.566], [6.57, 0.512, 13.65], [1.828, 7.05, 15.56], [5.538, 4.167, 18.367], [9.718, 9.752, 18.144], [9.964, 4.88, 17.668], [0.364, 9.084, 15.966], [6.164, 6.726, 14.895], [0.528, 7.627, 17.952], [9.188, 5.735, 18.684], [4.182, 3.801, 17.79], [1.691, 8.95, 13.883], [5.752, 6.991, 16.353], [10.21, 7.389, 14.222], [5.07, 6.595, 13.926], [5.721, 0.89, 14.811], [0.961, 4.934, 17.946], [2.759, 0.298, 15.421], [6.684, 1.716, 12.659], [8.679, 6.706, 15.235]]}, "notes_on_the_results": {"note": "This is one small cell. Its step scatters from cell to cell by 0.6 to 1.2 V, depending on the layer, so only the mean of many is a prediction. A state's shares are as the DFT code divides it among the atoms, and another division would give other shares. In 32 of the 112 cells in the mean, cutting 3 bonds or fewer would part the two films. The other 80 have a mean shift of −0.44 ± 0.11 V."}, "run_times": ["melt and quench of 2 cells with the learned potential PET-MAD, 64 runs (171 atoms): 2,286 to 6,537 s each on 4 vCPUs (AMD EPYC, Intel Xeon).", "r²SCAN relaxation, 127 runs (171 atoms): 95 to 1,172 s each on 16 vCPUs (AMD EPYC, Intel Xeon).", "HSE06 single point, 3 runs (171 atoms): 509 to 821 s each on 16 vCPUs (AMD EPYC, Intel Xeon)."]}